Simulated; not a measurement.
{"formula": "Cr2GaN", "space_group": "P6_3/mmc", "property": "plasma frequency and Fermi velocity", "method": {"name": "r²SCAN", "program": "The DFT code and BoltzTraP2 26.3.1", "known_error": "In our tests on 28 metals, its plasma frequencies missed the measured ones by 13% in the median and were mostly too high, most of all in the magnets Fe and FeSn, at 1.7 and 2.6 times the measured."}, "notes": ["BoltzTraP2 interpolated the bands from 1280 irreducible k-points. The sums over the Fermi surface are at 300 K, without spin–orbit coupling, averaged over magnetic domains. The plasma frequency is Drude's, unscreened. All electrons are taken to have one mean free path λ, which isn't calculated. Correlations that make electrons heavier are left out.", "These are the figures of the magnetic order that is given, and can change much with that order.", "The remaining notes are on the crystal's structure and ground state.", "r²SCAN can give a metal moments that are too large, or that the real one lacks, and can choose the wrong order."], "caution": "The crystal's structure or ground state is in some doubt; see the notes after the results.", "values": {"plasma_frequency_eV": 1.97, "rms_fermi_velocity_1e5_m_per_s": 1.91, "resistivity_times_mean_free_path_1e-16_ohm_m2": 28.3, "lowest_plasma_frequency_eV": 1.96, "highest_plasma_frequency_eV": 1.98, "resistivity_times_mean_free_path_along_best_axis_1e-16_ohm_m2": 27.7, "resistivity_times_mean_free_path_along_worst_axis_1e-16_ohm_m2": 29.4}, "structure": {"cell": {"a": 2.881, "c": 12.941}, "sites": [["Cr", "4f", "1/3", "2/3", 0.5898], ["Ga", "2c", "1/3", "2/3", 0.25], ["N", "2a", 0, 0, 0]], "relaxed_in": "r²SCAN", "starting_structure": "a calculated one from the Materials Project"}, "ground_state": {"method": "r²SCAN", "program": "dft", "energy_above_hull_meV_per_atom": 32, "magnetic_order": "antiferromagnetic"}, "notes_on_the_results": {"notes": ["The plasma frequency is 1.98 eV in the ab plane and 1.96 along c, with a root mean square of 1.97.", "The resistivity times λ is 27.7 × 10⁻¹⁶ Ω m² in the ab plane and 29.4 along c, with a harmonic mean of 28.3.", "The remaining notes are on the crystal's structure and ground state.", "In its magnetic order, a distortion strains the crystal by up to 3.0% and shifts atoms by up to 0.06 Å, which is averaged out in the structure that is given."]}, "run_times": {"this_property": ["r²SCAN single point with band energies, 8 runs (16 atoms, 468 k-points, spin-polarised): from 23 s (bands at 82 k-points) to 55 s (bands at 640 k-points) on 16 vCPUs (AMD EPYC), summing to 5.4 min.", "BoltzTraP2, band interpolation and Boltzmann transport, 4 runs (16 atoms, 14 bands): from 5 s (82 irreducible k-points) to 13 s (1,280 irreducible k-points) on 4 vCPUs (AMD EPYC), summing to 30 s.", "Together these used 88 vCPU-minutes."]}}